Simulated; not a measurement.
{"subject": "InN with O on 1.39% of the N sites (4.5×10²⁰ cm⁻³)", "series": ["Dopants on 1.39% of the N sites of InN (4.5×10²⁰ cm⁻³)", "O on N in InN"], "host": {"name": "InN", "space_group": "P6_3mc", "conventional_vectors_ang": {"a": [1.774, 3.072, 0.0], "b": [1.774, -3.072, 0.0], "c": [0.0, 0.0, -5.722]}, "about": "Its lattice was relaxed beforehand in our DFT code, with r²SCAN.", "conduction_edge_at": "Γ", "valence_edge_at": "Γ"}, "cell": {"about": "One neutral dopant in a periodic cell with the undoped lattice, so the dopants form an ordered array, all of them substitutional, with no pairs, clusters or compensating defects. It doesn't show whether so much can be dissolved, or how much of it would be active in a real sample. In particular, one neutral dopant can't form a negative DX centre by taking another's electron.", "formula": "In72N71O", "nearest_dopants_apart_ang": 12.3, "vectors_ang": [[0.0, 12.289, 0.0], [-10.642, 6.144, 0.0], [0.0, 0.0, 17.166]]}, "structure": {"method": "r²SCAN in VASP 6.6.1 (our patched build), on a k-mesh of 3×3×3, through Γ, with our own optimiser. PBEsol first relaxed 6 starts with no symmetry in a cell of 72 atoms: the dopant on its site, with its neighbours moved out or in, with a bond broken in either of two ways, and shaken. r²SCAN then relaxed the lowest few there, each with the symmetry that it nearly had, and the best once more with no symmetry and a bond stretched. The lowest, and up to three others that might be lower at this concentration, were then relaxed in this cell. A form with less symmetry is taken only if it's lower by about 0.03 eV. In r²SCAN, a dopant whose valence differs from the replaced atom's began with a moment, and unless one is given lost it, or was lower without it. A hybrid's own relaxation, which wasn't run, might trap a carrier that this leaves free.", "site": "N site, beside 4 In", "point_group": "3m", "keeps_the_site's_symmetry": true, "dopant's_move_ang": 0.0, "bonds_ang": ["In 2.230", "In 2.230", "In 2.230", "In 2.242"], "the_replaced_atom's_bonds_ang": ["In 2.161", "In 2.161", "In 2.161", "In 2.171"], "atoms_near_the_dopant_ang": ["O 0.000 0.000 0.000", "In 0.000 2.113 0.713", "In -1.830 -1.056 0.713", "In 1.830 -1.056 0.713", "In 0.000 0.000 -2.242", "N 0.000 2.049 -2.835", "N -1.774 -1.024 -2.835", "N 1.774 -1.024 -2.835", "N 0.000 2.038 2.855", "N -1.765 -1.019 2.855", "N 1.765 -1.019 2.855", "N -1.776 3.057 -0.004", "N 3.536 0.010 -0.004", "N 1.776 3.057 -0.004", "N -1.759 -3.067 -0.004", "N -3.536 0.010 -0.004", "N 1.759 -3.067 -0.004", "In 0.000 0.000 3.575", "In 3.559 2.055 0.702", "In 0.000 -4.109 0.702", "In -3.559 2.054 0.702", "In -1.785 3.077 -2.177", "In 3.557 0.007 -2.177", "In 1.785 3.077 -2.177", "In -1.772 -3.084 -2.177", "In -3.557 0.007 -2.177", "In 1.772 -3.084 -2.177"]}, "lattice_strain": {"method": "r²SCAN in VASP 6.6.1 (our patched build): the doped cell's stress, less the undoped cell's and corrected for the plane waves' cutoff and the forces left on its atoms, over the host's stiffness. This is the strain that would free the cell, to first order, averaged over the dopant's orientations. It includes the free carriers' own effect. The bands below are at the undoped lattice, and the gap's further change is the undoped host's under this strain, in r²SCAN.", "known_error": "Against measured lattices, for 17 dopants in Si, Ge, diamond, GaAs, GaSb and two oxides, the median error in the strain over the dopants' density was 0.25 Å³, or 9%, with every sign right, which passed our check. In those oxides, Nb's in SrTiO₃ was 1% too large, and Sn's in In₂O₃ 37% too small. It has no layered host.", "mean_linear_strain_percent": 0.052, "by_axis_percent": {"across c": 0.04, "along c": 0.077}, "linear_strain_over_the_dopants'_density_ang3": 1.17}, "bands": {"method": "Each method is a self-consistent run in VASP 6.6.1 (our patched build) on the structure above, with a Gaussian smearing of 0.08 eV and no spin–orbit coupling. Our own script unfolds its orbitals by projecting them on the host's Bloch states. A doped cell's band edge is where most of the weight of the host's edge state has gone, so the dopant's own states may lie in the gap beyond it. Where the dopant splits degenerate states, an edge or valley is the mean of those that fold onto one k-point of the cell. Changes are from the same cell with no dopant, and an edge's own shift is against the mean potential at the cores of the host's atoms beyond the dopant's neighbours. A share on an atom is that of the weight within all the atoms' spheres. Carriers count as free where over half of their orbital (or 35%, if that gives a whole number of them) lies on the host's few states nearest the edge, or nearly all on its nearest dozen, and the edge itself holds some. Two filled orbitals that share one such state evenly count as one. The plane waves reach 430 eV, with the PAW files In_d_GW, N_GW and O_GW. The undoped host's Fermi surface for that many carriers comes from fine k-meshes of its primitive cell, in the same method, at 0 K, and gives the rigid bands' values. The unfolded band's shift and slope at one pair of k-points then give the values with the dopant, and those with the same carriers in a uniform background in its place. Those points lie away from the array's Bragg planes, on HSE06's surface for the nearest of 0.5, 1, 2 or 3 carriers in the cell. An ordered array also slows an orbital just by mixing in the host's states that it folds nearby, as a random alloy wouldn't. So the slope is divided by that which the same mixture of up to 14 of the nearest would have in the rigid bands. The Fermi level and the edges keep the array's repulsion between those states, except among nearly level ones, whose mean is taken. The optical mass is ne²/ε₀ωp², with ωp unscreened, so a measured plasma edge lies lower by about √ε∞. It has no enhancement by phonons. None of these functionals has the carriers' dynamical screening, which narrows a real doped crystal's gap, and only the hybrid has part of their exchange. The absorption edge is the lowest vertical transition that the carriers don't block, whether or not it's allowed, with no excitons or band tails. The band that holds no carriers is taken to shift as its edge does. The array folds host states near the conduction edge onto each other, and the dopant's self-consistent potential mixes them. The scattering potential is the root-mean-square matrix element between those that first become nearly level, about 0.90 eV from the edge and 0.37 Å⁻¹ apart, times the cell's volume. Where a second band is nearly level at the same wavevector, the mean includes the element with it too, which may be zero by symmetry. In the Born approximation the rate of scattering between them goes as its square. It isn't a mobility, and says nothing of scattering between other states. It's left out where the dopant mixes them strongly with further levels.", "known_error": "The masses missed our check against measured plasma energies: for 10 pairs of host and dopant, HSE06's median error was 32%, and the meta-GGAs' 19 to 34%. In HSE06, Mo in In₂O₃ got no mass, and counts as a miss. P in Ge was within 1%, Sn in In₂O₃ about 10% too light, C in GaAs 45% too heavy, and Nb in SrTiO₃ 65% too light. Two labs' masses for Al in ZnO themselves differ by a factor of 1.8. The rise of the absorption edge, or of the Fermi level over the valence edge, missed our check: for 10 donors in oxides and GaN, HSE06's was always above the measured one, by a median of 0.24 eV, or 82%, and the meta-GGAs' by 0.23 to 0.29 eV. It had the right order in 39 of the 41 pairs of one lab's samples that differ by over 0.05 eV. The gap's narrowing by carriers missed our check: for Si in β-Ga₂O₃ and Zn in GaAs, HSE06 gave only about 12% of that inferred from measurements, and the meta-GGAs about 5%. In our tests on F in ZnO and Al in Si, a cutoff of 620 eV with finer grids moved the meta-GGAs' change of gap, Fermi level and mass by at most 1%. For Al in 54 atoms of Si, a finer k-mesh moved HSE06's by 3%, 1% and under 1%. The array's shape matters. For 147 dopants in two shapes of cell, scaled to one concentration, r²SCAN's change of gap differed by a median of 0.012 eV (28% of it), and for one in ten by over 0.04 eV, or more than its own size. Between two shapes of cell, for 120 donors and acceptors in r²SCAN, the dopant's effect on the Fermi level differed by a median of 0.006 eV (2% of its depth), and for one in ten by over 0.04 eV (9%). Its effect on the mass differed by under 4% of the mass for nine in ten.", "r²SCAN, a meta-GGA": {"k_mesh": "3×3×3, through Γ", "spin": "It was run without spin.", "outcome": "Each dopant gives 1 free electron to the host's conduction band, or 4.5×10²⁰ cm⁻³.", "undoped_gap_eV": 0.068, "conduction_edge": {"note": "It isn't well defined, since this method nearly closes the host's gap, so that it mixes with a valence state of the same symmetry."}, "valence_edge": {"shift_eV": -0.028, "weight_kept_percent": 98, "on_the_dopant_percent": 0.2}, "free_electrons": {"with_the_dopant": {"fermi_level_above_the_valence_edge_eV": 1.293, "absorption_edge's_rise_eV": 1.324, "optical_mass_in_electron_masses": 0.336, "unscreened_plasma_energy_eV": 1.35}, "undoped_in_a_uniform_background": {"fermi_level_above_the_conduction_edge_eV": 1.255, "absorption_edge's_rise_eV": 1.346, "optical_mass_in_electron_masses": 0.333, "unscreened_plasma_energy_eV": 1.36}, "undoped_with_rigid_bands": {"fermi_level_above_the_conduction_edge_eV": 1.253, "absorption_edge's_rise_eV": 1.353, "optical_mass_in_electron_masses": 0.333, "optical_mass_by_axis": {"across c": 0.344, "along c": 0.314}, "unscreened_plasma_energy_eV": 1.36, "states_at_the_fermi_level_per_eV_cm3": 1.1e+21}, "rigid_bands'_change_with_spin_orbit_coupling": {"fermi_level's_depth_eV": -0.003, "optical_mass_percent": 0}}, "band_at_the_fermi_surface": {"slope_over_the_undoped_band's": 0.99, "with_only_the_seven_nearest_put_down_to_the_array": 0.99, "with_the_array's_own_slowing": 0.99, "weight_kept_percent": 98, "on_the_dopant_percent": 0.7, "mostly_in_its_shell": "p", "on_the_replaced_atom_when_undoped_percent": 0.8}}, "TASK, a meta-GGA made for band gaps": {"k_mesh": "3×3×3, through Γ", "spin": "It was run without spin.", "outcome": "Each dopant gives 1 free electron to the host's conduction band, or 4.5×10²⁰ cm⁻³.", "undoped_gap_eV": 0.585, "gap_change_eV": -0.037, "conduction_edge": {"shift_eV": -0.066, "weight_kept_percent": 99, "on_the_dopant_percent": 0.5}, "valence_edge": {"shift_eV": -0.029, "weight_kept_percent": 98, "on_the_dopant_percent": 0.1}, "free_electrons": {"with_the_dopant": {"fermi_level_above_the_conduction_edge_eV": 1.172, "fermi_level_above_the_valence_edge_eV": 1.72, "absorption_edge's_rise_eV": 1.237, "optical_mass_in_electron_masses": 0.309, "unscreened_plasma_energy_eV": 1.41}, "undoped_in_a_uniform_background": {"gap_change_eV": -0.024, "fermi_level_above_the_conduction_edge_eV": 1.181, "absorption_edge's_rise_eV": 1.259, "optical_mass_in_electron_masses": 0.307, "unscreened_plasma_energy_eV": 1.41}, "undoped_with_rigid_bands": {"fermi_level_above_the_conduction_edge_eV": 1.173, "absorption_edge's_rise_eV": 1.275, "optical_mass_in_electron_masses": 0.307, "optical_mass_by_axis": {"across c": 0.317, "along c": 0.288}, "unscreened_plasma_energy_eV": 1.41, "states_at_the_fermi_level_per_eV_cm3": 9.7e+20}}, "band_at_the_fermi_surface": {"slope_over_the_undoped_band's": 0.99, "with_only_the_seven_nearest_put_down_to_the_array": 0.99, "with_the_array's_own_slowing": 0.99, "weight_kept_percent": 98, "on_the_dopant_percent": 0.8, "mostly_in_its_shell": "s", "on_the_replaced_atom_when_undoped_percent": 0.9}, "scattering_potential_for_electrons_eV_ang3": 56.0}, "LAK, a meta-GGA made for gaps and bonding": {"k_mesh": "3×3×3, through Γ", "spin": "It was run without spin.", "outcome": "Each dopant gives 1 free electron to the host's conduction band, or 4.5×10²⁰ cm⁻³.", "undoped_gap_eV": 0.345, "gap_change_eV": -0.031, "conduction_edge": {"shift_eV": -0.058, "weight_kept_percent": 99, "on_the_dopant_percent": 0.5}, "valence_edge": {"shift_eV": -0.027, "weight_kept_percent": 98, "on_the_dopant_percent": 0.1}, "free_electrons": {"with_the_dopant": {"fermi_level_above_the_conduction_edge_eV": 1.175, "fermi_level_above_the_valence_edge_eV": 1.489, "absorption_edge's_rise_eV": 1.241, "optical_mass_in_electron_masses": 0.327, "unscreened_plasma_energy_eV": 1.37}, "undoped_in_a_uniform_background": {"gap_change_eV": -0.009, "fermi_level_above_the_conduction_edge_eV": 1.181, "absorption_edge's_rise_eV": 1.269, "optical_mass_in_electron_masses": 0.324, "unscreened_plasma_energy_eV": 1.38}, "undoped_with_rigid_bands": {"fermi_level_above_the_conduction_edge_eV": 1.178, "absorption_edge's_rise_eV": 1.274, "optical_mass_in_electron_masses": 0.324, "optical_mass_by_axis": {"across c": 0.334, "along c": 0.307}, "unscreened_plasma_energy_eV": 1.38, "states_at_the_fermi_level_per_eV_cm3": 1e+21}}, "band_at_the_fermi_surface": {"slope_over_the_undoped_band's": 0.99, "with_only_the_seven_nearest_put_down_to_the_array": 0.99, "with_the_array's_own_slowing": 0.98, "weight_kept_percent": 98, "on_the_dopant_percent": 0.8, "mostly_in_its_shell": "s", "on_the_replaced_atom_when_undoped_percent": 0.8}, "scattering_potential_for_electrons_eV_ang3": 52.0}, "no_result": {"HSE06": "It wasn't run in this cell."}, "agreement": "The methods agree on the number of free carriers. At the undoped lattice the gap narrows in TASK and LAK. Against the rigid bands', the optical mass changes by no more than 8% in r²SCAN, TASK and LAK."}, "run_times": ["PBEsol relaxation of a doped cell in VASP, 6 runs (72 atoms): 296 to 579 s each on 8 vCPUs (AMD EPYC, Intel Xeon).", "r²SCAN relaxation of a doped cell in VASP, 3 runs (72 to 144 atoms): 1,708 to 9,870 s each on 32 vCPUs (AMD EPYC).", "r²SCAN bands of the doped cell in VASP (144 atoms): 4,766 s on 32 vCPUs (AMD EPYC).", "r²SCAN bands of the undoped cell in VASP (144 atoms): 5,051 s on 32 vCPUs (Intel Xeon).", "r²SCAN bands of the undoped cell with carriers in a uniform background in VASP (144 atoms): 3,722 s on 32 vCPUs (AMD EPYC).", "TASK bands of the doped cell in VASP (144 atoms): 5,877 s on 32 vCPUs (AMD EPYC).", "TASK bands of the undoped cell in VASP (144 atoms): 4,731 s on 32 vCPUs (AMD EPYC).", "TASK bands of the undoped cell with carriers in a uniform background in VASP (144 atoms): 4,685 s on 32 vCPUs (AMD EPYC).", "LAK bands of the doped cell in VASP (144 atoms): 5,357 s on 32 vCPUs (Intel Xeon).", "LAK bands of the undoped cell in VASP (144 atoms): 4,636 s on 32 vCPUs (AMD EPYC).", "LAK bands of the undoped cell with carriers in a uniform background in VASP (144 atoms): 4,117 s on 32 vCPUs (Intel Xeon).", "r²SCAN stress of the doped cell in VASP (144 atoms): 6,462 s on 32 vCPUs (AMD EPYC).", "r²SCAN stress of the undoped cell in VASP (144 atoms): 5,098 s on 32 vCPUs (AMD EPYC)."]}